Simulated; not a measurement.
{"formula": "NaLa(SeO3)2", "space_group": "P2_1/c", "property": "orbital make-up of the electronic states", "method": {"name": "r²SCAN, with Löwdin's projections of the states", "program": "our DFT code", "known_error": "In our tests on 61 crystals, our DFT code and VASP agreed within 0.05 eV on a centre and 1 point on a share nine times in ten, but another choice of orbitals often changes a share by 10 to 60% of itself, and typically moves a centre by 0.1 eV, or by 0.3 for an early metal's d and 0.7 for a metal's p."}, "notes": ["Our DFT code projects the states on free atoms' orbitals, made orthogonal by Löwdin's method, and our own script averages over energy, so counts and shares are approximate.", "A shell's centre is the mean energy of the middle 80% of its filled states, over all its element's atoms, and its marks are the means around their 10% and 90% points. Its count includes its share of the bonds, so a formally empty shell has one too.", "What a shell has below the lowest energy that is counted, as in the 2s bands of N, O and F, is left out, so its count can be short.", "Energies are from the valence-band top, and states are counted down to −12 eV. A shell may have gaps between its marks, so its centre is a mean and needn't be a level. Weight in a distant band can pull a mark far out, and the centre too.", "The shares of the highest filled and the lowest empty state are means over any states that are degenerate with them. Those within 0.3 eV can differ, since a flatter band nearby can outweigh that state.", "The rest of the states lies in shells that aren't named, such as most elements' outer s, or in no orbital, as between the atoms. Most metals' empty p shells aren't projected on, so their neighbours' counts and shares take in part of that weight.", "The d shell of La is wide enough to take in part of the neighbours' states, so its weight in the filled states can be too high.", "The f shell of La is empty in the free atom, so its count is mixed in from other states, and its weight in the filled states depends much on the projection.", "r²SCAN puts the empty f levels of La too low, so their share of the lowest empty states can be too high.", "These states are calculated without spin–orbit coupling, which would split Se 4p.", "The remaining notes are on the crystal's structure and ground state.", "The gap in r²SCAN is typically 20 to 30% too narrow, by our tests."], "values": {"filled_shells": {"La 5d": {"electrons_per_atom": 1.1, "centre_eV": -3.23, "lower_mark_eV": -6.2, "upper_mark_eV": -1.1}, "La 4f": {"electrons_per_atom": 0.2, "centre_eV": -2.12, "lower_mark_eV": -5.3, "upper_mark_eV": -0.7}, "Se 4p": {"electrons_per_atom": 2.2, "centre_eV": -4.79, "lower_mark_eV": -6.3, "upper_mark_eV": -1.2}, "O 2p": {"electrons_per_atom": 4.8, "centre_eV": -2.46, "lower_mark_eV": -5.6, "upper_mark_eV": -0.7}}, "shares_within_0.3_eV_of_the_valence_band_top_percent": {"O 2p": 74, "Se 4p": 12, "La 5d": 1, "the rest": 13}, "shares_within_0.3_eV_of_the_conduction_band_bottom_percent": {"Se 4p": 44, "O 2p": 19, "La 5d": 12, "La 4f": 8, "the rest": 17}, "shares_of_the_highest_filled_state_percent": {"O 2p": 74, "Se 4p": 12, "La 5d": 1, "the rest": 12}, "shares_of_the_lowest_empty_state_percent": {"Se 4p": 48, "O 2p": 19, "La 5d": 14, "La 4f": 2, "the rest": 17}}, "structure": {"cell": {"a": 6.683, "b": 6.773, "c": 13.619, "beta": 107.32}, "sites": [["Na", "4e", 0.0791, 0.1715, 0.3831], ["La", "4e", 0.4934, 0.6182, 0.836], ["Se", "4e", 0.0336, 0.1657, 0.1389], ["Se", "4e", 0.3765, 0.6476, 0.5688], ["O", "4e", 0.1241, 0.6612, 0.8332], ["O", "4e", 0.135, 0.2092, 0.5568], ["O", "4e", 0.2486, 0.1751, 0.2449], ["O", "4e", 0.3034, 0.7188, 0.1605], ["O", "4e", 0.4553, 0.515, 0.3544], ["O", "4e", 0.4678, 0.1829, 0.464]], "relaxed_in": "r²SCAN", "starting_structure": "a measured one from the Crystallography Open Database"}, "ground_state": {"method": "r²SCAN", "program": "our DFT code", "energy_above_hull_meV_per_atom": 0, "magnetic_order": "none"}, "run_times": {"this_property": ["Our DFT code, r²SCAN single point with density of states (40 atoms, 48 k-points, 360-point k-mesh for the density of states): 2.2 min on 16 vCPUs (AMD EPYC)."]}}